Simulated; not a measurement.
{"formula": "SnGe3Te4", "space_group": "R3m", "property": "piezoelectric response", "method": {"name": "r²SCAN+rVV10, from the Berry phases and stresses of strained cells, the Born charges and the vibrations at Γ, at 0 K, with the response to a field in r²SCAN", "program": "dft", "known_error": "In our tests of r²SCAN on three crystals like wurtzite, d₃₃ was 2 to 20% from the measured one, and a soft crystal's coefficients, or those whose electrons' and atoms' parts largely cancel, can be much further off."}, "notes": ["The coefficients are the independent ones of one domain, in Voigt's notation, with x along a and y in the plane of a and b. e is for a held strain, and d for a free crystal.", "The values leave out spin–orbit coupling.", "The remaining notes are on the crystal's structure and ground state.", "The ground state's two gaps alone don't show whether spin–orbit coupling has inverted the bands."], "caution": "Some of these results are doubtful; see the notes after them.", "values": {"largest_longitudinal_e_C_per_m2": null, "largest_longitudinal_d_pC_per_N": null, "largest_shear_d_pC_per_N": null, "size_of_hydrostatic_d_pC_per_N": null, "largest_longitudinal_g_mV_m_per_N": null, "largest_thickness_coupling_k2_percent": null, "largest_shear_thickness_coupling_k2_percent": null, "largest_clamped_film_e31f_C_per_m2": null, "largest_harvesting_figure_GPa": null, "e_C_per_m2": null, "d_pC_per_N": null}, "structure": {"cell": {"a": 8.494, "c": 11.069}, "sites": [["Sn", "3a", 0, 0, 0], ["Ge", "9b", 0.1666, 0.8334, 0.315], ["Te", "3a", 0, 0, 0.5189], ["Te", "9b", 0.1694, 0.8306, 0.8517]], "relaxed_in": "r²SCAN+rVV10", "starting_structure": "an ordered model of a disordered alloy, made by putting other elements into a structure from the Materials Project or the Crystallography Open Database and relaxing it with the learned potential PET-OMat"}, "ground_state": {"method": "r²SCAN+rVV10", "program": "dft", "energy_above_hull_meV_per_atom": 38, "magnetic_order": "none"}, "notes_on_the_results": {"notes": ["The numbers that follow are only as calculated, and are too unsure to count as results. In r²SCAN+rVV10 the gap is only 0.10 eV, which is too small for us to rely on the response to a field.", "Piezoelectric stress coefficients, with x along a and y in the plane of a and b: e₁₅ = −2.41, e₂₂ = −0.43, e₃₁ = 0.21 and e₃₃ = −1.59 C/m². Strain coefficients, for a free crystal, as calculated but too unsure to count: d₁₅ = −130, d₂₂ = −42.4, d₃₁ = 14.5 and d₃₃ = −60.9 pC/N.", "Elastic constants, with the atoms free and no field: C₁₁ = 86.8, C₁₂ = 18.6, C₁₃ = 21.6, C₃₃ = 36.4, C₄₄ = 31.0 and C₁₄ = 19.0 GPa.", "The longitudinal e is largest in size along (x, y, z) = (0.00, 0.75, 0.66), at −2.35 C/m². Of that, +0.26 comes from the electrons with the atoms held, and −2.61 from the atoms' shifts.", "A plate's most nearly longitudinal thickness vibration has a coupling k² of up to 15.1%, with the plate's normal along c. Along it, the static permittivity with the cell held is 44.1, and the stiffness against stretching is 36 GPa. A shear thickness vibration's k² is up to 23.7%, with the normal along a. Its motion is along (x, y, z) = (0.00, 0.74, −0.67), with an e of 1.94 C/m² in size and a stiffness at zero field of 13.8 GPa. The static permittivity along that normal is 99.0.", "In a film that its substrate holds in the plane, the transverse coefficient e₃₁,f, which is the charge on its faces for a stretch in the plane, is up to 2.74 C/m² in size, with the film's normal along (x, y, z) = (0.00, 0.98, 0.18). With that normal, e₃₁,f is +2.74 C/m² for a stretch along (x, y, z) = (1.00, 0.00, 0.00), against +0.70 for one across that. Of the +2.74, +1.01 comes from the electrons with the atoms held, and +1.73 from the atoms' shifts, to which the vibration at 90 cm⁻¹ (60% Ge and 40% Te, by kinetic energy) gives +1.08. The harvesting figure e₃₁,f²/ε is up to 7.2 GPa, with the normal along (x, y, z) = (0.00, 0.91, 0.41), where e₃₁,f is 2.65 C/m² in size and the film's relative permittivity is 109.", "In size, the largest longitudinal d is 79.0 pC/N, along (x, y, z) = (0.00, 0.81, 0.58). The largest voltage coefficient g of a plate with electrodes on its faces, which is d over the free crystal's permittivity, both along its normal, is 124 mV m/N, along c. The largest shear coefficient of any cut is 155 pC/N in size, with the field along a, and the shear in a plane that contains the field. The hydrostatic coefficient, which is the polarisation that an equal pressure on all sides gives, is 31.9 pC/N in size. For a field along the polar axis, in whichever sense gives the larger result, the least of the three principal strain coefficients is −14.5 pC/N.", "The remaining notes are on the crystal's structure and ground state.", "In r²SCAN+rVV10, a gap as narrow as this crystal's is often half the real one, or less."]}, "run_times": {"this_property": ["r²SCAN+rVV10 finite-difference Γ-point phonons with their ground state (8 atoms, 196 k-points): 7 s on one H100 GPU.", "r²SCAN DFPT permittivity and Born charges with their ground state (8 atoms, 196 k-points, 2,000-point k-mesh for the density and further k-points of its own for the field's response): 80 s on 16 vCPUs (AMD EPYC).", "r²SCAN+rVV10 single point with Berry-phase polarisation (8 atoms, 8×8×8 k-mesh): 1.8 min on 4 vCPUs (AMD EPYC).", "r²SCAN+rVV10 single point with Berry-phase polarisation, 4 runs (8 atoms, 8×8×8 k-mesh): 65 to 82 s each on 16 vCPUs, summing to 5.0 min.", "Together these used 1.8 vCPU-hours and 7 s of an H100."]}}